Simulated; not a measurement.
{"material": "Pbcn W₂C(101) on P6₃/mmc Er(0001)", "family": "joints between two conductors", "design": {"substrate": "Er", "film": "W2C", "fit": 1}, "method": "One abrupt interface between two stoichiometric slabs in vacuum, at 0 K, with the film strained to the substrate. Indices are on the axes of each space group's standard setting. Each crystal was relaxed beforehand in r²SCAN+rVV10 in VASP. The learned potential PET-MAD ranked its faces and endings, and with D3 chose the arrangement, and but for magnetic metals and some other magnets set the film's thinning and inner displacements and each slab's far face, which DFT holds as they are. r²SCAN+rVV10 in our DFT code (PAW, 480 eV, dipole correction) relaxed up to 6 Å on each side of the interface, and the same atoms of each slab alone, for up to three pairs of endings. The values are those of the pair with the highest work of separation less the cost of its two cuts, which is the potential's less what the bare slabs gain in DFT.", "check_against_measurements": {"summary": "The works were compared with published values for 30 pairs. The 6 pairs of solid elements, whose values rest on estimated surface energies, were 0.27 J/m² off (root mean square), but the 24 of a metal on a carbide, nitride or boride, mostly measured as liquid drops and then raised by 28% (the median by which the solid metals' calculated surface energies exceed their liquids' measured surface tensions), were 1.3 J/m² too high on average, and their differences hardly beat predicting none (1.15 against 1.26 J/m²). The work functions of 41 faces, nearly all of elements, were 0.31 eV off, and 0.11 eV too low on average. Works between other compounds, and the distance, are unchecked. About a fifth of the library was added after this comparison: most of its magnets, ordered alloys and semimetals, every crystal of over 24 atoms, and those with Pr, Nd or a noble gas.", "properties": {"work of separation": {"bar": "missed, with an error in a change of 1.18 J/m², against a bar of 0.45 and 1.44 for predicting no change", "least_change_taken_as_resolved": "1.45 J/m²"}, "contact potential": {"bar": "missed, with an error in a change of 0.41 eV, against a bar of 0.30 and 0.82 for predicting no change", "least_change_taken_as_resolved": "0.45 eV"}}}, "known_limit": "Where our DFT code holds a lanthanide's 4f shell in the core, it uses pslibrary's PAW files with an added f projector. That projector was set by agreement with VASP, so a repeat in VASP isn't wholly independent.", "warnings": ["The 4f electrons of Er are held in the core, as for a trivalent atom, by pslibrary's PAW files with an added f projector that was set by agreement with VASP.", "Nothing tests how far the two crystals would react in time, or whether this interface could be grown. Other faces, endings or oxygen contents can give very different values."], "substrate": {"formula": "Er", "space_group": "P6_3/mmc", "lattice_lengths_A": [3.568, 3.568, 5.516], "face": "(0001)", "cells_in_the_ending": 1, "outer_planes_before_relaxing": "Er, Er at 2.8 Å", "bare_work_function_eV": 3.38}, "film": {"formula": "W2C", "space_group": "Pbcn", "lattice_lengths_A": [4.705, 6.063, 5.194], "face": "(101)", "cells_in_the_ending": 1, "outer_planes_before_relaxing": "W₂, WC₂ at 0.4 Å, W at 0.6 Å, W₂ at 1.8 Å", "on_the_relaxed_bare_face": "each element's outermost atom lies at a depth of 0.0 Å for C and 0.2 Å for W", "note": "The lattice lengths are the unstrained crystal's, and the bare levels the strained film's.", "bare_work_function_eV": 4.49}, "fit": "1 cell of W₂C(101) on 4 of Er(0001), with [010] along [1-100], in 44.1 Å² and 62 atoms; the film is strained by +1.9% and +1.8% in the plane and −1.3% along its normal", "values": {"work_of_separation_J_per_m2": 4.22, "shortest_distance_across_A": 2.38, "contact_potential_eV": 1.11}, "standard_errors": {"work_of_separation_J_per_m2": 0.02, "contact_potential_eV": 0.11, "shortest_distance_across_A": 0.01}, "definitions": {"work_of_separation_J_per_m2": "The energy to part the interface into two relaxed slabs, with the film still strained.", "shortest_distance_across_A": "The shortest distance between an atom of the substrate and one of the film.", "contact_potential_eV": "The film's work function less the substrate's, on the bare faces that join.", "standard_errors": "Rough allowances for tied endings, a field in a slab, charge in r²SCAN's bands or a semimetal's gap on the k-mesh. They aren't statistical, and leave out the method's own error."}, "search": ["the learned potential PET-MAD, with D3's dispersion, relaxed 48 placings of 3 pairs of endings, and has a work of separation of 4.23 J/m² for this one", "Er ends, before relaxing and in one cell of its face, in Er, Er at 2.8 Å", "W₂C ends, before relaxing and in one cell of its face, in W₂, WC₂ at 0.4 Å, W at 0.6 Å, W₂ at 1.8 Å", "the potential has no spin, and was given Y in place of Er"], "other_endings": ["in the same DFT with W₂C ending in W, W₂ at 1.2 Å, WC₂ at 1.5 Å, W at 1.7 Å (the cut goes through a plane of W₂, and leaves it partly filled, with W), which ranks 0.01 J/m² behind: contact potential +0.88 eV and work of separation 4.27 J/m², with a bare work function of 4.26 eV for W₂C and C–Er nearest across (its joined cell's furthest atom, of Er, moved 0.80 Å)", "in the same DFT with W₂C ending in WC₂, W₂ at 0.5 Å, W₂ at 1.7 Å, WC₂ at 2.1 Å (the cut goes through a plane of W₂C₂, and leaves it partly filled, with WC₂), which ranks 0.10 J/m² behind: contact potential +1.18 eV and work of separation 4.20 J/m², with a bare work function of 4.56 eV for W₂C and C–Er nearest across (its joined cell's furthest atom, of Er, moved 1.67 Å; less sure, for a rearranged joined cell)", "another pair of endings ties with the first, in this ranking or in the potential's alone, so its values could have come first"], "bonding": "shortest distance across 2.38 Å (C–Er, the film's atom first); contacts within 1.17 times their covalent radii and 0.7 Å of both atoms' shortest: C–Er 6.8 per nm² at 2.38–2.43 Å, W–Er 11.3 per nm² at 2.88–3.53 Å", "structure": {"cell_A": [[0.0, 6.181, 0.0], [-7.137, 0.0, 0.0], [0.0, 0.0, 38.4]], "symbols": "Er Er Er Er Er Er Er Er Er Er Er Er Er Er Er Er Er Er Er Er W W C C W W W W C C W W W W C C W W W W C C W W W W C C W W W W C C W W W W C C W W", "substrate_atoms": 20, "positions_from_the_learned_potential_A": [[-1.78, 1.02, 7.0], [-3.57, 2.06, 9.78], [-1.78, 1.03, 12.67], [-3.63, 2.08, 15.58], [-2.24, 0.82, 18.82], [-3.57, 4.11, 7.0], [-5.35, 5.15, 9.78], [-3.57, 4.12, 12.67], [-5.26, 5.11, 15.46], [-2.92, 3.87, 19.0], [-5.35, 1.02, 7.0], [-7.14, 2.06, 9.78], [-5.35, 1.03, 12.67], [-0.1, 2.06, 15.49], [-5.67, 0.91, 18.39], [-7.14, 4.11, 7.0], [-1.78, 5.15, 9.78], [0.0, 4.12, 12.67], [-1.72, 5.18, 15.62], [-6.42, 4.03, 18.51], [-2.43, 2.39, 31.25], [-2.19, 5.47, 31.13], [-3.71, 0.74, 31.4], [-0.14, 5.48, 31.14], [-5.25, 5.63, 30.74], [-5.01, 2.24, 30.62], [-0.21, 0.94, 29.79], [-0.25, 3.97, 29.66], [-1.74, 2.42, 29.39], [-5.3, 3.99, 29.43], [-3.18, 4.03, 29.18], [-3.18, 0.84, 29.1], [-5.46, 2.42, 27.98], [-5.46, 5.52, 27.94], [-6.92, 0.89, 27.72], [-3.34, 5.49, 27.65], [-1.2, 5.5, 27.42], [-1.23, 2.42, 27.38], [-3.46, 0.89, 26.26], [-3.48, 3.98, 26.22], [-4.94, 2.41, 25.96], [-1.35, 3.99, 25.96], [-6.37, 3.96, 25.69], [-6.4, 0.88, 25.66], [-1.49, 2.41, 24.56], [-1.52, 5.51, 24.48], [-2.95, 0.89, 24.2], [-6.52, 5.49, 24.25], [-4.39, 5.5, 23.98], [-4.43, 2.42, 23.93], [-6.62, 0.91, 22.87], [-6.65, 3.99, 22.76], [-0.99, 2.42, 22.55], [-4.55, 3.99, 22.48], [-2.42, 3.99, 22.28], [-2.51, 0.93, 22.14], [-4.72, 2.34, 21.14], [-4.64, 5.56, 21.09], [-6.14, 0.84, 20.76], [-2.6, 5.49, 20.75], [-0.51, 5.52, 20.75], [-0.41, 2.38, 20.6]], "relaxed_positions_A": [[-1.78, 1.02, 7.0], [-3.57, 2.06, 9.78], [-1.78, 1.03, 12.67], [-3.65, 2.07, 15.48], [-2.23, 0.8, 18.63], [-3.57, 4.11, 7.0], [-5.35, 5.15, 9.78], [-3.57, 4.12, 12.67], [-5.27, 5.11, 15.34], [-2.94, 3.84, 18.84], [-5.35, 1.02, 7.0], [-7.14, 2.06, 9.78], [-5.35, 1.03, 12.67], [-0.11, 2.02, 15.47], [-5.64, 0.91, 18.26], [-7.14, 4.11, 7.0], [-1.78, 5.15, 9.78], [0.0, 4.12, 12.67], [-1.72, 5.14, 15.54], [-6.47, 4.04, 18.3], [-2.38, 2.41, 31.07], [-2.15, 5.49, 30.95], [-3.66, 0.75, 31.22], [-0.1, 5.49, 30.96], [-5.2, 5.64, 30.56], [-4.97, 2.25, 30.44], [-0.17, 0.95, 29.61], [-0.21, 3.98, 29.48], [-1.7, 2.43, 29.21], [-5.26, 4.0, 29.25], [-3.14, 4.04, 29.0], [-3.14, 0.85, 28.92], [-5.42, 2.43, 27.8], [-5.41, 5.53, 27.76], [-6.88, 0.9, 27.54], [-3.3, 5.5, 27.47], [-1.16, 5.52, 27.25], [-1.19, 2.43, 27.2], [-3.42, 0.9, 26.08], [-3.44, 3.99, 26.04], [-4.9, 2.42, 25.78], [-1.31, 4.0, 25.78], [-6.33, 3.98, 25.51], [-6.36, 0.89, 25.48], [-1.46, 2.4, 24.38], [-1.49, 5.52, 24.32], [-2.93, 0.9, 24.01], [-6.49, 5.5, 24.07], [-4.37, 5.52, 23.79], [-4.41, 2.42, 23.73], [-6.62, 0.91, 22.67], [-6.64, 4.01, 22.58], [-0.98, 2.44, 22.36], [-4.54, 4.01, 22.31], [-2.42, 4.04, 22.09], [-2.5, 0.95, 21.94], [-4.71, 2.35, 20.97], [-4.63, 5.57, 20.9], [-6.14, 0.86, 20.58], [-2.58, 5.48, 20.52], [-0.5, 5.53, 20.55], [-0.41, 2.41, 20.42]], "largest_force_eV_per_A": 0.04}, "run_times": ["structure search with the learned potential PET-MAD and D3 (62 atoms): 145 s on 16 vCPUs (AMD EPYC).", "r²SCAN+rVV10 relaxation of a slab in our DFT code, 7 runs (20 to 62 atoms): 32 to 212 s each on 16 vCPUs (AMD EPYC).", "r²SCAN+rVV10 single point of a slab in our DFT code, 7 runs (20 to 62 atoms): 49 to 229 s each on 16 vCPUs (AMD EPYC)."]}